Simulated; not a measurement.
{"molecule": "As(SiH3)", "what": "The cross section and rate for the ionisation of (silyl)arsenic by electrons, with its polarisability, in the gas", "formula": "H3AsSi", "ligands": {"SiH3": "silyl"}, "about": "Each species is calculated as one molecule in vacuum, in its lowest form found. Molecules are chosen to fill series, and some have never been made.", "series": ["The ions of M(SiH3), in the gas", "The ions of AsX, in the gas", "The ions of AsHₙ(SiH3), in the gas", "The ions of As(SiH3)ₙ, in the gas"], "method": {"structure": "The lowest form found of the neutral, a triplet, from starts that the learned potential OrbMol-v2 proposed. It was relaxed in ωB97X-D3(BJ), in PySCF.", "cross_section": "The binary-encounter-Bethe (BEB) model of Kim and Rudd (Phys. Rev. A 50, 3954), a formula with no fitted constant, on the binding and kinetic energies of Hartree–Fock orbitals from PySCF 2.15.1. Those are in def2-TZVP. The level with the largest share (96%) of the orbital that ωB97X-D3(BJ)'s ion lacks is moved to ωB97M-V's vertical ionisation energy, as is any that lies above that, and the others keep Hartree–Fock's energies, which are often too deep. The rates depend strongly on those levels, so they're rougher than the peak. It's the total over all the ions that a collision gives, but leaves out excitation followed by autoionisation. Orbitals of like energies are listed together. Atoms beyond Ne have that basis uncontracted, and SBKJC core potentials, after Huo and Kim (Chem. Phys. Lett. 319, 576). Ionisation from those cores is left out.", "on_G₀W₀'s_levels": "The same sum, on ωB97X-D3(BJ)'s orbitals in that basis, with their binding energies from PySCF's G₀W₀ (density-fitted, by analytic continuation), and with no level moved. Each estimates a band of the photoelectron spectrum, without spin–orbit coupling, though beyond about 20 eV a real band often breaks up into satellites. Levels that DFT puts deeper than 40 eV only keep DFT's energies, and are marked so. A level's make-up is Löwdin's, in the free atoms' orbitals. Each spin has levels of its own, which only roughly stand for the ion's multiplets.", "dipole_and_polarisability": "ωB97M-V without its VV10 term, in PySCF, with all electrons in x2c-TZVPPall and diffuse functions. The polarisability is the electronic part alone, from the dipole in small static fields."}, "checks_against_measurements": ["On 13 measured peak cross sections of main-group molecules (etchants, CO2 and halides of Si, Ga, Ge and Sn), BEB on Hartree–Fock's levels is off by a mean of 1.54 Å² (20.6%), and it misses the limits that were set beforehand (20% in values, 50% in their differences, and 85% of those with the right sign). Its mean signed error is -9.8%, and its largest is 3.71 Å². Its differences between related molecules are 38% off, and 10 of the 11 that are clearly not zero have the right sign. On those 13, BEB on G₀W₀'s levels is off by 22.7%, and misses the limits too. On 7 more (alcohols, oxides of nitrogen and C2H2), which are too few to judge, the two are off by 12.5% and 20.6%, or 16.1% and 19.5% with a rough value for SiMe4.", "The rates, and the cross sections away from the peak, aren't checked.", "On 240 measured photoelectron bands up to 20 eV, of 50 small closed-shell molecules with no metal (matched in order), G₀W₀ is off by a mean of 0.24 eV (1.6%) and at most 1.0 eV, which passes the limit of 3% that was set beforehand. On 58 measured first bands of closed shells, many with heavy atoms, G₀W₀ is off by a mean of 0.15 eV (1.3%) and at most 0.5 eV, which passes the limit of 3% that was set beforehand. Radicals' aren't checked.", "On 16 measured polarisabilities (of hydrides, halides, three metallocenes and OsO4), ωB97M-V is off by a mean of 0.31 Å³ (3.6%), which passes the limit of 6% that was set beforehand, as do its trends. It had no case like this one, so this counts as unchecked."], "vertical_ionisation_energy_eV": {"ωB97M-V": 9.06, "PBE0-D3(BJ)": 9.17, "r²SCAN-D4": 9.26, "B2GP-PLYP-D3(BJ)": 9.11, "CCSD(T)": 9.17}, "Hartree–Fock_orbitals_[binding_eV,kinetic_eV,electrons]": [[9.8, 13.5, 2, "moved to the ionisation energy"], [9.9, 13.6, 1], [10.6, 13.8, 1], [13.3, 14.3, 2], [13.6, 14.0, 2], [16.9, 11.0, 1], [18.8, 10.2, 1], [20.5, 8.0, 1], [23.0, 8.6, 1]], "BEB_cross_section_Å²": {"10 eV": 0.256, "12 eV": 1.11, "15 eV": 2.55, "20 eV": 4.78, "30 eV": 7.47, "50 eV": 8.87, "70 eV": 8.69, "100 eV": 7.91, "200 eV": 5.7, "500 eV": 3.1, "1000 eV": 1.82}, "its_peak": {"eV": 54, "Å²": 8.89}, "BEB_rate_coefficient_for_Maxwellian_electrons_m³_per_s": {"kT = 2 eV": {"value": 5.1e-16, "with_the_methods'_highest_and_lowest_ionisation_energies": [4.7e-16, 5.1e-16]}, "kT = 3 eV": {"value": 3.4e-15, "with_the_methods'_highest_and_lowest_ionisation_energies": [3.2e-15, 3.4e-15]}, "kT = 5 eV": {"value": 1.8e-14, "with_the_methods'_highest_and_lowest_ionisation_energies": [1.8e-14, 1.8e-14]}, "kT = 10 eV": {"value": 7.9e-14, "with_the_methods'_highest_and_lowest_ionisation_energies": [7.7e-14, 7.9e-14]}}, "on_G₀W₀'s_levels": {"G₀W₀_levels_[binding_eV,kinetic_eV,electrons,make-up]": [[9.4, 13.7, 2, "92% As 4p"], [9.9, 13.7, 1, "57% As 4p, 22% Si 3p"], [10.6, 14.0, 1, "58% As 4p, 22% Si 3p"], [12.8, 14.1, 4, "55% H 1s, 39% Si 3p"], [16.3, 10.9, 1, "46% As 4s, 24% H 1s"], [17.3, 10.3, 1, "37% H 1s, 33% Si 3s"], [18.9, 7.9, 1, "37% Si 3s, 35% As 4s"], [20.0, 8.6, 1, "67% As 4s"]], "BEB_cross_section_Å²": {"10 eV": 0.166, "12 eV": 0.985, "15 eV": 2.57, "20 eV": 4.94, "30 eV": 7.81, "50 eV": 9.23, "70 eV": 9.03, "100 eV": 8.2, "200 eV": 5.89, "500 eV": 3.2, "1000 eV": 1.88}, "its_peak": {"eV": 54, "Å²": 9.25}, "BEB_rate_coefficient_for_Maxwellian_electrons_m³_per_s": {"kT = 2 eV": 4.7e-16, "kT = 3 eV": 3.3e-15, "kT = 5 eV": 1.9e-14, "kT = 10 eV": 8.2e-14}, "agreement": "Its first level, at 9.35 eV, is 2% above ωB97M-V's vertical ionisation energy without its spin–orbit shift. Its peak is 4% above that on Hartree–Fock's levels, and its rate at kT = 3 eV is 3% below theirs."}, "in_ωB97M-V": {"dipole_moment_D": 0.17, "mean_polarisability_Å³": 9.39}, "atoms_in_ωB97X-D3(BJ)_Å": "As 0.000 0.000 0.000; Si -0.854 0.420 -2.137; H -1.183 1.861 -2.282; H 0.147 0.050 -3.169; H -2.087 -0.377 -2.359", "run_times": ["ωB97X-D3(BJ) relaxations of a neutral species, with its vibrations, and its single points in four functionals and with spin–orbit coupling, and its ions at that structure, its Hartree–Fock orbitals and its dipole in small fields, in PySCF (5 atoms): 254 s on 4 vCPUs (AMD EPYC).", "ωB97X-D3(BJ) single points of a neutral and its cation, with the neutral's Hartree–Fock orbitals and G0W0 levels, in PySCF (5 atoms): 19 s on 4 vCPUs (AMD EPYC)."]}